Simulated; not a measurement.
{"formula": "BaCuP2", "space_group": "P2/m", "property": "plasma frequency and Fermi velocity", "method": {"name": "r²SCAN", "program": "The DFT code and BoltzTraP2 26.3.1", "known_error": "In our tests on 28 metals, its plasma frequencies missed the measured ones by 13% in the median and were mostly too high, most of all in the magnets Fe and FeSn, at 1.7 and 2.6 times the measured."}, "notes": ["BoltzTraP2 interpolated the bands from 804 irreducible k-points. The sums over the Fermi surface are at 300 K, without spin–orbit coupling. The plasma frequency is Drude's, unscreened. All electrons are taken to have one mean free path λ, which isn't calculated. Correlations that make electrons heavier are left out."], "structure": {"cell": {"a": 4.989, "b": 4.113, "c": 9.28, "beta": 99.18}, "sites": [["Ba", "1a", 0, 0, 0], ["Ba", "1h", 0.5, 0.5, 0.5], ["Cu", "2m", 0.393, 0, 0.7771], ["P", "2m", 0.0147, 0, 0.614], ["P", "2n", 0.483, 0.5, 0.8796]], "relaxed_in": "r²SCAN", "starting_structure": "a calculated one from the Alexandria database"}, "values": {"plasma_frequency_eV": 2.6, "rms_fermi_velocity_1e5_m_per_s": 5.07, "resistivity_times_mean_free_path_1e-16_ohm_m2": 37.9, "lowest_plasma_frequency_eV": 1.3, "highest_plasma_frequency_eV": 3.72, "resistivity_times_mean_free_path_along_best_axis_1e-16_ohm_m2": 19.2, "resistivity_times_mean_free_path_along_worst_axis_1e-16_ohm_m2": 126}, "ground_state": {"method": "r²SCAN", "program": "dft", "energy_above_hull_meV_per_atom": 103, "magnetic_order": "none"}, "notes_on_the_results": {"notes": ["The plasma frequency is 3.72 eV at 18° from the normal to the ab plane, 2.18 along b and 1.30 at 18° from a, with a root mean square of 2.60. On their own k-mesh, these sums have 0.24 states per eV and atom at the Fermi level.", "The resistivity times λ is 19.2 × 10⁻¹⁶ Ω m² at 16° from the normal to the ab plane, 52.6 along b and 126 at 16° from a, with a harmonic mean of 37.9."]}, "run_times": {"this_property": ["r²SCAN single point with band energies, 5 runs (8 atoms, 240 k-points): from 7 s (bands at 116 k-points) to 16 s (bands at 804 k-points) on 16 vCPUs (Intel Xeon), summing to 58 s.", "BoltzTraP2, band interpolation and Boltzmann transport, 3 runs (8 atoms, 3 bands): from 3 s (116 irreducible k-points) to 6 s (804 irreducible k-points) on 4 vCPUs (AMD EPYC), summing to 12 s.", "Together these used 16 vCPU-minutes."]}}